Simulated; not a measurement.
{"formula": "K2Pd3US6", "space_group": "Fmmm", "property": "infrared spectrum", "method": {"name": "PBEsol+U (U = 4 eV on uranium), from the harmonic vibrations at Γ and the Born charges", "program": "dft", "known_error": "In our tests of r²SCAN on 200 measured infrared and Raman lines of 41 crystals, half of the frequencies were within 1.6% and nine in ten within 7%, soft ones worst, but no intensity was compared with a measurement; none of those tests was on a magnet or was in PBEsol+U."}, "notes": ["By symmetry, the optical modes are 10Ag + 8B1g + 9B2g + 9B3g, seen in Raman spectra alone; 10B1u + 9B2u + 9B3u, seen in infrared spectra alone; and 5Au, seen in neither.", "Only a few kinds of bond are examined in naming a mode's motion, so it may also stretch others.", "The lines are at their harmonic, transverse frequencies. Stability away from Γ wasn't calculated. Intensities are areas, averaged over directions and for a mole of the formula as it's written. A relative one has the largest as 100, and is null where symmetry forbids the line. Brackets give the direction of the field that is absorbed. Only the main shares of the kinetic energy are given.", "The remaining notes are on the crystal's structure and ground state.", "A partly filled 5f shell has several states in r²SCAN, and a calculation can end in one that is up to 0.1 eV per atom above the lowest, with another gap and another ranking of the magnetic orders.", "The ground state's moments on uranium are the spins alone, without the orbital moments that spin–orbit coupling brings. The real moments on uranium, and their order, may be quite different, or they may vanish.", "r²SCAN puts the filled 5f levels of uranium too high and the empty ones too low, so the real gap may be much wider than r²SCAN's.", "r²SCAN can choose the wrong magnetic order, or give one to a crystal that really has none."], "caution": "Some of these results are doubtful; see the notes after them.", "values": {"infrared_active_lines": 28, "strongest_line_cm-1": 250, "its_intensity_km_per_mol": 315, "total_intensity_km_per_mol": 1559, "highest_polar_longitudinal_frequency_cm-1": 353, "lines": [{"frequency_cm-1": 32, "symmetry": "B3u (∥ a)", "relative_intensity": 18, "raman_active": false, "kinetic_energy": "K 95%"}, {"frequency_cm-1": 40, "symmetry": "Ag", "relative_intensity": null, "raman_active": true, "kinetic_energy": "U 32%, K 27%, Pd 26%"}, {"frequency_cm-1": 41, "symmetry": "B2g", "relative_intensity": null, "raman_active": true, "kinetic_energy": "U 42%, Pd 37%, S 21%", "motion": "bends Pd₆S₁₂ groups"}, {"frequency_cm-1": 42, "symmetry": "B2u (∥ b)", "relative_intensity": 25, "raman_active": false, "kinetic_energy": "K 95%"}, {"frequency_cm-1": 45, "symmetry": "Ag", "relative_intensity": null, "raman_active": true, "kinetic_energy": "K 73%"}, {"frequency_cm-1": 47, "symmetry": "B1g", "relative_intensity": null, "raman_active": true, "kinetic_energy": "K 95%"}, {"frequency_cm-1": 48, "symmetry": "B3g", "relative_intensity": null, "raman_active": true, "kinetic_energy": "U 47%, K 41%"}, {"frequency_cm-1": 52, "symmetry": "B3g", "relative_intensity": null, "raman_active": true, "kinetic_energy": "K 59%, U 28%"}, {"frequency_cm-1": 56, "symmetry": "B1u (∥ c)", "relative_intensity": 22, "raman_active": false, "kinetic_energy": "K 94%"}, {"frequency_cm-1": 59, "symmetry": "B2g", "relative_intensity": null, "raman_active": true, "kinetic_energy": "Pd 58%, S 42%", "motion": "turns Pd₆S₁₂ groups"}, {"frequency_cm-1": 63, "symmetry": "B3g", "relative_intensity": null, "raman_active": true, "kinetic_energy": "Pd 57%, S 33%", "motion": "turns Pd₆S₁₂ groups"}, {"frequency_cm-1": 71, "symmetry": "B1g", "relative_intensity": null, "raman_active": true, "kinetic_energy": "Pd 57%, S 29%", "motion": "turns Pd₆S₁₂ groups"}, {"frequency_cm-1": 79, "symmetry": "B2u (∥ b)", "relative_intensity": 2, "raman_active": false, "kinetic_energy": "U 53%, S 24%, Pd 22%"}, {"frequency_cm-1": 87, "symmetry": "B1u (∥ c)", "relative_intensity": 13, "raman_active": false, "kinetic_energy": "U 41%, K 32%"}, {"frequency_cm-1": 90, "symmetry": "B3u (∥ a)", "relative_intensity": 2, "raman_active": false, "kinetic_energy": "Pd 88%", "motion": "bends Pd₆S₁₂ groups"}, {"frequency_cm-1": 91, "symmetry": "B3u (∥ a)", "relative_intensity": 6, "raman_active": false, "kinetic_energy": "K 40%, U 30%, Pd 18%"}, {"frequency_cm-1": 93, "symmetry": "B2g", "relative_intensity": null, "raman_active": true, "kinetic_energy": "U 37%, Pd 32%, K 24%"}, {"frequency_cm-1": 98, "symmetry": "Ag", "relative_intensity": null, "raman_active": true, "kinetic_energy": "Pd 54%, U 41%", "motion": "bends Pd₆S₁₂ groups"}, {"frequency_cm-1": 98, "symmetry": "B2u (∥ b)", "relative_intensity": 3, "raman_active": false, "kinetic_energy": "Pd 58%, S 35%", "motion": "bends Pd₆S₁₂ groups"}, {"frequency_cm-1": 100, "symmetry": "B1g", "relative_intensity": null, "raman_active": true, "kinetic_energy": "K 58%, Pd 24%, S 18%"}, {"frequency_cm-1": 100, "symmetry": "Au", "relative_intensity": null, "raman_active": false, "kinetic_energy": "Pd 63%, S 37%", "motion": "bends Pd₆S₁₂ groups"}, {"frequency_cm-1": 107, "symmetry": "B3u (∥ a)", "relative_intensity": 51, "raman_active": false, "kinetic_energy": "K 47%, Pd 28%, U 19%"}, {"frequency_cm-1": 112, "symmetry": "B3g", "relative_intensity": null, "raman_active": true, "kinetic_energy": "K 92%"}, {"frequency_cm-1": 114, "symmetry": "B2g", "relative_intensity": null, "raman_active": true, "kinetic_energy": "K 58%, Pd 34%"}, {"frequency_cm-1": 115, "symmetry": "Ag", "relative_intensity": null, "raman_active": true, "kinetic_energy": "Pd 98%", "motion": "bends Pd₆S₁₂ groups"}, {"frequency_cm-1": 119, "symmetry": "B1u (∥ c)", "relative_intensity": 28, "raman_active": false, "kinetic_energy": "Pd 42%, K 41%, U 15%"}, {"frequency_cm-1": 121, "symmetry": "B2u (∥ b)", "relative_intensity": 35, "raman_active": false, "kinetic_energy": "K 86%"}, {"frequency_cm-1": 127, "symmetry": "B3u (∥ a)", "relative_intensity": 3, "raman_active": false, "kinetic_energy": "Pd 82%", "motion": "bends Pd₆S₁₂ groups"}, {"frequency_cm-1": 129, "symmetry": "B1g", "relative_intensity": null, "raman_active": true, "kinetic_energy": "Pd 47%, K 31%, S 22%", "motion": "bends Pd₆S₁₂ groups"}, {"frequency_cm-1": 130, "symmetry": "B1u (∥ c)", "relative_intensity": 10, "raman_active": false, "kinetic_energy": "Pd 63%, K 21%, S 16%", "motion": "bends Pd₆S₁₂ groups"}, {"frequency_cm-1": 134, "symmetry": "Ag", "relative_intensity": null, "raman_active": true, "kinetic_energy": "Pd 61%, S 35%", "motion": "bends Pd₆S₁₂ groups"}, {"frequency_cm-1": 140, "symmetry": "B2g", "relative_intensity": null, "raman_active": true, "kinetic_energy": "Pd 48%, S 29%, K 17%", "motion": "bends Pd₆S₁₂ groups"}, {"frequency_cm-1": 147, "symmetry": "B1u (∥ c)", "relative_intensity": 2, "raman_active": false, "kinetic_energy": "Pd 52%, S 45%", "motion": "bends Pd₆S₁₂ groups"}, {"frequency_cm-1": 207, "symmetry": "B3g", "relative_intensity": null, "raman_active": true, "kinetic_energy": "S 98%", "motion": "bends Pd₆S₁₂ groups"}, {"frequency_cm-1": 209, "symmetry": "B1g", "relative_intensity": null, "raman_active": true, "kinetic_energy": "S 98%", "motion": "bends Pd₆S₁₂ groups"}, {"frequency_cm-1": 211, "symmetry": "B2u (∥ b)", "relative_intensity": 0, "raman_active": false, "kinetic_energy": "S 84%", "motion": "bends Pd₆S₁₂ groups"}, {"frequency_cm-1": 219, "symmetry": "B2u (∥ b)", "relative_intensity": 0, "raman_active": false, "kinetic_energy": "S 95%", "motion": "bends Pd₆S₁₂ groups"}, {"frequency_cm-1": 220, "symmetry": "Au", "relative_intensity": null, "raman_active": false, "kinetic_energy": "S 99%", "motion": "bends Pd₆S₁₂ groups"}, {"frequency_cm-1": 234, "symmetry": "B3g", "relative_intensity": null, "raman_active": true, "kinetic_energy": "S 81%, U 18%", "motion": "bends Pd₆S₁₂ groups"}, {"frequency_cm-1": 244, "symmetry": "Ag", "relative_intensity": null, "raman_active": true, "kinetic_energy": "S 75%, Pd 16%", "motion": "bends Pd₆S₁₂ groups"}, {"frequency_cm-1": 247, "symmetry": "B2g", "relative_intensity": null, "raman_active": true, "kinetic_energy": "S 74%, Pd 17%", "motion": "bends Pd₆S₁₂ groups"}, {"frequency_cm-1": 250, "symmetry": "B1u (∥ c)", "relative_intensity": 100, "raman_active": false, "kinetic_energy": "S 87%", "motion": "bends Pd₆S₁₂ groups"}, {"frequency_cm-1": 255, "symmetry": "B3u (∥ a)", "relative_intensity": 95, "raman_active": false, "kinetic_energy": "S 86%", "motion": "bends Pd₆S₁₂ groups"}, {"frequency_cm-1": 255, "symmetry": "Au", "relative_intensity": null, "raman_active": false, "kinetic_energy": "S 99%", "motion": "stretches Pd–S antisymmetrically"}, {"frequency_cm-1": 272, "symmetry": "B1u (∥ c)", "relative_intensity": 1, "raman_active": false, "kinetic_energy": "S 77%, Pd 23%", "motion": "bends Pd₆S₁₂ groups"}, {"frequency_cm-1": 272, "symmetry": "B3g", "relative_intensity": null, "raman_active": true, "kinetic_energy": "S 93%", "motion": "stretches Pd–S antisymmetrically"}, {"frequency_cm-1": 274, "symmetry": "B1g", "relative_intensity": null, "raman_active": true, "kinetic_energy": "S 95%", "motion": "stretches Pd–S antisymmetrically"}, {"frequency_cm-1": 276, "symmetry": "Ag", "relative_intensity": null, "raman_active": true, "kinetic_energy": "S 97%", "motion": "bends Pd₆S₁₂ groups"}, {"frequency_cm-1": 286, "symmetry": "B2u (∥ b)", "relative_intensity": 0, "raman_active": false, "kinetic_energy": "S 89%", "motion": "stretches Pd–S antisymmetrically"}, {"frequency_cm-1": 294, "symmetry": "B1g", "relative_intensity": null, "raman_active": true, "kinetic_energy": "S 64%, Pd 35%", "motion": "stretches Pd–S antisymmetrically"}, {"frequency_cm-1": 294, "symmetry": "Au", "relative_intensity": null, "raman_active": false, "kinetic_energy": "S 76%, Pd 24%", "motion": "stretches Pd–S antisymmetrically"}, {"frequency_cm-1": 295, "symmetry": "B3u (∥ a)", "relative_intensity": 0, "raman_active": false, "kinetic_energy": "S 96%", "motion": "stretches Pd–S"}, {"frequency_cm-1": 299, "symmetry": "B2g", "relative_intensity": null, "raman_active": true, "kinetic_energy": "S 82%, Pd 16%", "motion": "stretches Pd–S"}, {"frequency_cm-1": 300, "symmetry": "B3g", "relative_intensity": null, "raman_active": true, "kinetic_energy": "S 98%", "motion": "stretches Pd–S"}, {"frequency_cm-1": 302, "symmetry": "Ag", "relative_intensity": null, "raman_active": true, "kinetic_energy": "S 88%", "motion": "stretches Pd–S"}, {"frequency_cm-1": 307, "symmetry": "B1u (∥ c)", "relative_intensity": 24, "raman_active": false, "kinetic_energy": "S 69%, Pd 31%", "motion": "stretches Pd–S antisymmetrically"}, {"frequency_cm-1": 308, "symmetry": "B2g", "relative_intensity": null, "raman_active": true, "kinetic_energy": "S 67%, Pd 32%", "motion": "stretches Pd–S antisymmetrically"}, {"frequency_cm-1": 311, "symmetry": "Au", "relative_intensity": null, "raman_active": false, "kinetic_energy": "S 88%", "motion": "stretches Pd–S"}, {"frequency_cm-1": 311, "symmetry": "B2u (∥ b)", "relative_intensity": 0, "raman_active": false, "kinetic_energy": "S 74%, Pd 26%", "motion": "stretches Pd–S"}, {"frequency_cm-1": 311, "symmetry": "B3u (∥ a)", "relative_intensity": 25, "raman_active": false, "kinetic_energy": "S 64%, Pd 36%", "motion": "stretches Pd–S antisymmetrically"}, {"frequency_cm-1": 328, "symmetry": "B1u (∥ c)", "relative_intensity": 0, "raman_active": false, "kinetic_energy": "S 85%", "motion": "stretches Pd–S"}, {"frequency_cm-1": 329, "symmetry": "Ag", "relative_intensity": null, "raman_active": true, "kinetic_energy": "S 78%, Pd 20%", "motion": "stretches Pd–S"}, {"frequency_cm-1": 329, "symmetry": "B3g", "relative_intensity": null, "raman_active": true, "kinetic_energy": "S 73%, Pd 27%", "motion": "stretches Pd–S"}, {"frequency_cm-1": 330, "symmetry": "B2g", "relative_intensity": null, "raman_active": true, "kinetic_energy": "S 73%, Pd 25%", "motion": "stretches Pd–S"}, {"frequency_cm-1": 333, "symmetry": "B3u (∥ a)", "relative_intensity": 0, "raman_active": false, "kinetic_energy": "S 97%", "motion": "stretches Pd–S symmetrically"}, {"frequency_cm-1": 335, "symmetry": "B1g", "relative_intensity": null, "raman_active": true, "kinetic_energy": "S 72%, Pd 28%", "motion": "stretches Pd–S"}, {"frequency_cm-1": 338, "symmetry": "B1u (∥ c)", "relative_intensity": 2, "raman_active": false, "kinetic_energy": "S 81%, Pd 18%", "motion": "stretches Pd–S"}, {"frequency_cm-1": 348, "symmetry": "B2u (∥ b)", "relative_intensity": 27, "raman_active": false, "kinetic_energy": "S 71%, Pd 27%", "motion": "stretches Pd–S"}, {"frequency_cm-1": 348, "symmetry": "Ag", "relative_intensity": null, "raman_active": true, "kinetic_energy": "S 100%", "motion": "stretches Pd–S symmetrically"}]}, "structure": {"cell": {"a": 9.78, "b": 14.157, "c": 16.828}, "sites": [["K", "8f", 0.25, 0.25, 0.25], ["K", "8h", 0, 0.206, 0], ["Pd", "8g", 0.3242, 0, 0], ["Pd", "16n", 0.1611, 0, 0.1578], ["U", "8i", 0, 0, 0.3318], ["S", "16m", 0, 0.114, 0.1996], ["S", "32p", 0.1919, 0.1143, 0.3989]], "relaxed_in": "r²SCAN", "starting_structure": "a measured one from the Crystallography Open Database"}, "ground_state": {"method": "r²SCAN", "program": "dft", "energy_above_hull_meV_per_atom": 0, "magnetic_order": "ferromagnetic", "kind_of_order_is_decided_in_this_method": false}, "notes_on_the_results": {"notes": ["In r²SCAN the gap is under 0.3 eV, so the crystal was relaxed again in PBEsol+U, with a U of 4 eV on uranium. These results are for that crystal, and the structure that is given is the one from which it began. The new cell is 2.8% smaller, and its gap on the k-mesh is 1.01 eV.", "The second strongest line, at 255 cm⁻¹, is 95% as strong as the strongest, so a small error could make them change places.", "The Born charges, as means over directions and each element's atoms, are 1.53 for K, −0.15 for Pd, 4.51 for U and −1.18 for S. A line's dipole needn't follow from the mean Born charges, since their principal values run from 1.20 to 2.00 for K, from −0.51 to 0.05 for Pd, from 0.94 to 6.32 for U and from −1.77 to −0.74 for S.", "Spin–orbit coupling closes the gap in r²SCAN, so these values, which leave it out, may be far off.", "The remaining notes are on the crystal's structure and ground state.", "The magnetic order is undecided, since the lowest states are too close to rank with confidence."]}, "run_times": {"this_property": ["PBEsol+U single point, 4 runs (24 atoms, spin-polarised): from 66 s (16 k-points, light settings) to 1.7 min (3×3×3 k-mesh) on 4 vCPUs (Intel Xeon), summing to 5.6 min.", "PBEsol+U single point (24 atoms, 72 k-points, spin-polarised): 45 s on 16 vCPUs (Intel Xeon).", "PBEsol+U search for the lowest filling of the orbitals, 2 runs (24 atoms, spin-polarised, light settings): 42 s (9 k-points) and 3.0 min (4 k-points) on 4 vCPUs (Intel Xeon).", "PBEsol+U relaxation (24 atoms, 3×3×3 k-mesh, spin-polarised, 10 steps): 3.4 min on 16 vCPUs (Intel Xeon).", "PBEsol+U single point with band energies, 3 runs (24 atoms, 72 k-points, spin-polarised): from 53 s (bands at 11 k-points) to 79 s (bands at 33 k-points) on 16 vCPUs (Intel Xeon), summing to 3.4 min.", "PBEsol+U DFPT Γ-point phonons, permittivity and Born charges with their ground state (24 atoms, 45 k-points, 192-point k-mesh for the field's response in a reduced basis, spin-polarised): 66 min on 32 vCPUs (Intel Xeon).", "PBEsol+U DFPT Γ-point phonons with their ground state (24 atoms, 189 k-points, spin-polarised): 3.7 h on 32 vCPUs (Intel Xeon).", "Together these used 157 vCPU-hours."]}}